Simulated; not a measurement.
{"formula": "Mg3Rh4Ge", "space_group": "I4/mmm", "property": "optical response and colour of a metal", "method": {"name": "r²SCAN", "program": "dft", "known_error": "In our tests on 21 metals, its reflectance near 633 nm missed the measured one by 4 percentage points in the median, but by 19 to 28 in copper, TiN and AuAl₂, and in an earlier test by 38 in VN."}, "notes": ["The spectrum is that of independent particles, without local fields or spin–orbit coupling. The free electrons' damping isn't calculated, but taken as 0.1 eV. The transitions between bands are smeared by 0.1 eV, and their lifetimes, which would smooth peaks and dips, are left out.", "A reflectance is a flat surface's at normal incidence, and the colour is that of its mirror reflection in daylight. They and ε are means over polarisations. The film is free-standing and has that mean ε, and the sunlight is AM1.5G. The sphere is far smaller than the wavelength, and a value for a range is a mean over photon energy.", "The lowest plasmon is taken as the first energy at which ε₁ rises through zero with an ε₂ under 2, or under 5 if that zero is sharp. The strongest peak of energy loss can lie far higher. Over 8 eV ε₁ often grazes zero, so the plasmon can be many eV wide, and another zero could have counted. Its energy hasn't been tested against measurement."], "structure": {"cell": {"a": 4.307, "c": 12.282}, "sites": [["Mg", "2a", 0, 0, 0], ["Mg", "4e", 0, 0, 0.2483], ["Rh", "8g", 0, 0.5, 0.1192], ["Ge", "2b", 0, 0, 0.5]], "relaxed_in": "r²SCAN", "starting_structure": "a calculated one from the Alexandria database"}, "values": {"unscreened_plasma_energy_of_free_electrons_eV": 5.72, "least_unscreened_plasma_energy_over_polarisations_eV": 5.49, "polarisation_of_plasmon_and_onset": "none, as they are those of the mean ε", "lowest_plasmon_eV": 17.91, "interband_onset_eV": null, "reflectance_percent": {"450 nm": 52, "550 nm": 54, "633 nm": 54, "650 nm": 54}, "permittivity_at_633_nm": {"ε1": -1.7, "ε2": 18}, "interband_ε2": {"0.5 eV": 23, "0.75 eV": 20, "1 eV": 18, "1.25 eV": 16, "1.5 eV": 18, "2 eV": 18, "3 eV": 10, "5 eV": 7.3}, "plasmonic_quality_−ε1/ε2_at_633_nm": 0.09, "colour_CIELAB": {"L*": 78, "a*": -1, "b*": 2, "C*": 3}, "sunlight_absorbed_by_an_opaque_piece_percent": 41, "daylight_through_a_10_nm_film_percent": 27, "width_of_hyperbolic_range_eV": 0.0, "absorption_of_a_small_sphere_in_water_um2_per_um3": {"400 to 700 nm": 19, "700 to 1350 nm": 7.1}, "mean_interband_ε2_from_800_to_2500_nm": 19}, "ground_state": {"method": "r²SCAN", "program": "dft", "energy_above_hull_meV_per_atom": 0, "magnetic_order": "none"}, "notes_on_the_results": {"notes": ["The free electrons' plasma energy is 5.72 eV (5.8 across c and 5.5 along c). The mean ε₁ first rises through zero at 4.13 eV, but with an ε₂ of 5.5 that is too damped to count as a plasmon. The lowest zero that is sharp, or has little loss, is the plasmon at 17.91 eV.", "Up to 8 eV, the mean ε₂ of the transitions between bands has local peaks of 19 at 1.7 eV and 7.2 at 5.0 eV. It is already over 1 at 0.3 eV, the lowest energy that is looked at, so no onset is given. A clear window, in which it stays under 1 just above the plasmon, is looked for only where the plasmon lies under 5 eV.", "At 633 nm, depending on the polarisation, it reflects 55% across c and 52% along c, a contrast of 3 points.", "Between 0.5 and 5 eV, a small sphere of it in water absorbs with its most prominent peak at 4.00 eV, where its cross-section for each volume is 59 μm² per μm³ and ε is −0.56 + 5.6i for the polarisation that absorbs most. The sphere's plasmon needs ε₁ near −3.5 and a small ε₂.", "From 5.57 eV to 5.82 eV, ε₁ is negative for one polarisation and positive for another, and that is the widest of several such stretches. But to count as hyperbolic it has to be larger in size than ε₂ in both, and no such range is 0.05 eV wide. Within that stretch it comes nearest at 5.64 eV, where ε is −0.30 + 6.5i across c and 0.29 + 6.8i along c."]}, "run_times": {"this_property": ["r²SCAN single point with independent-particle optics (8 atoms, 512 k-points, 113 bands, k·p interpolation between the k-points): 79 s on 4 vCPUs (Intel Xeon)."]}}